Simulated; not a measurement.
{"formula": "ZnZrN2", "space_group": "P3m1", "property": "Seebeck coefficient against doping and temperature", "of": {"carriers": "holes"}, "method": {"name": "Boltzmann equation at a constant relaxation time, on r²SCAN's bands with spin–orbit coupling", "program": "The DFT code and BoltzTraP2 26.3.1"}, "notes": ["BoltzTraP2 interpolated the bands from 404 k-points that symmetry leaves distinct, and misses further points near the edges by about 2 meV.", "Each mass is that of one parabolic band with as many holes and the same conductivity or Seebeck coefficient.", "The values without an axis are for grains of all orientations side by side.", "While one sign of carrier conducts, the coefficient depends on how the relaxation time changes with energy, and not on its length. The second set of values has scattering in proportion to the density of states, which in doped crystals missed measurements by more, nearly always falling short, and sometimes had the wrong sign.", "Doping only moves the Fermi level in the static crystal's bands, which is crude at 10²¹ per cm³. Phonon drag and polarons are left out, and whether the crystal can be so doped or so heated isn't calculated.", "The remaining notes are on the crystal's structure and ground state.", "The gap in r²SCAN is typically 20 to 30% too narrow, by our tests."], "caution": "Some of these results are doubtful; see the notes after them.", "structure": {"cell": {"a": 3.279, "c": 5.274}, "sites": [["Zn", "1a", 0, 0, 0], ["Zr", "1b", "1/3", "2/3", 0.4479], ["N", "1a", 0, 0, 0.6332], ["N", "1c", "2/3", "1/3", 0.1898]], "relaxed_in": "r²SCAN", "starting_structure": "a calculated one from the Materials Project"}, "values": {"net_doping_per_cm3": [1e+18, 1e+19, 1e+20, 1e+21], "seebeck_coefficient_microvolt_per_K": {"300 K": [518, 323, 145, 48], "600 K": [619, 422, 233, 108], "900 K": [700, 502, 310, 163]}, "seebeck_coefficient_with_scattering_by_density_of_states_microvolt_per_K": {"300 K": [439, 251, 101, -33], "600 K": [546, 349, 164, 7], "900 K": [605, 407, 214, 48]}, "seebeck_coefficient_by_axis_microvolt_per_K": {"a": {"300 K": [518, 323, 145, 37], "600 K": [615, 417, 226, 93], "900 K": [688, 490, 298, 149]}, "c": {"300 K": [514, 319, 145, 100], "600 K": [648, 451, 268, 163], "900 K": [756, 558, 368, 211]}}, "conductivity_over_relaxation_time_1e18_per_ohm_m_s": {"300 K": [0.042, 0.42, 4.2, 31], "600 K": [0.039, 0.39, 3.8, 29], "900 K": [0.034, 0.34, 3.3, 27]}, "conductivity_over_relaxation_time_by_axis_1e18_per_ohm_m_s": {"a": {"300 K": [0.055, 0.55, 5.5, 38], "600 K": [0.051, 0.51, 4.9, 34], "900 K": [0.042, 0.41, 4.0, 31]}, "c": {"300 K": [0.017, 0.17, 1.7, 17], "600 K": [0.017, 0.17, 1.7, 19], "900 K": [0.018, 0.18, 1.8, 19]}}, "fermi_level_below_the_valence_band_top_eV": {"300 K": [-0.08, -0.02, 0.06, 0.25], "600 K": [-0.23, -0.11, 0.02, 0.22], "900 K": [-0.41, -0.23, -0.05, 0.18]}, "conductivity_mass_in_electron_masses": {"300 K": [0.67, 0.67, 0.66, 0.9], "600 K": [0.71, 0.72, 0.73, 0.97], "900 K": [0.84, 0.84, 0.86, 1.0]}, "seebeck_mass_in_electron_masses": {"300 K": [1.2, 1.2, 1.3, 1.6], "600 K": [1.3, 1.3, 1.4, 2.0], "900 K": [1.7, 1.7, 1.7, 2.3]}, "highest_power_factor_over_relaxation_time_1e10_W_per_m_K2_s": {"300 K": 9.0, "600 K": 34, "900 K": 72}, "doping_at_that_power_factor_per_cm3": {"300 K": 1e+20, "600 K": 1e+21, "900 K": 1e+21}, "seebeck_coefficient_at_that_power_factor_microvolt_per_K": {"300 K": 132, "600 K": 108, "900 K": 163}, "gap_of_these_bands_eV": 2.47}, "ground_state": {"method": "r²SCAN", "program": "dft", "energy_above_hull_meV_per_atom": 0, "magnetic_order": "none"}, "notes_on_the_results": {"notes": ["The bands have a gap of 2.47 eV, against a gap of 2.48 eV without spin–orbit coupling.", "Within 0.3 eV of their top, the valence bands have maxima at Γ (one valley), at Γ (one valley, 0.02 eV lower) and at a point near k = (0.1, 0.09, 0) (6 valleys, 0.26 eV lower). Here k is in the reciprocal axes of the conventional cell. Valleys with a barrier of under 15 meV between them count as one.", "The highest power factor is sought among the dopings of 10¹⁷ to 10²¹ per cm³ that give the coefficient the carriers' own sign, and leave the Fermi level within 0.5 eV of the gap. At 600 and 900 K it is still rising at one of those limits."], "on_the_method": {"known_error": "In our only tests with gaps over 1 eV in r²SCAN, on three oxides and TiCoSb, whose gaps reach 2.2 eV, it fell short of all 14 measured coefficients, typically by a third."}}, "run_times": {"this_property": ["r²SCAN+SOC single point with band energies, 2 runs (4 atoms, 240 k-points): 16 s (bands at 91 k-points) and 17 s (bands at 94 k-points) on 4 vCPUs (AMD EPYC).", "r²SCAN+SOC single point with band energies (4 atoms, 240 k-points, bands at 259 k-points): 10 s on 16 vCPUs (AMD EPYC).", "BoltzTraP2, band interpolation and Boltzmann transport (4 atoms, 12 bands, 404 irreducible k-points): 18 s on 4 vCPUs (Intel Xeon).", "BoltzTraP2, band interpolation and search for valleys (4 atoms, 12 bands, 404 irreducible k-points): 9 s on 4 vCPUs (Intel Xeon).", "Together these used 6.7 vCPU-minutes."]}}